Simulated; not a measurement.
{"formula": "CaH2", "space_group": "Pnma", "property": "Seebeck coefficient against doping and temperature", "of": {"carriers": "electrons"}, "method": {"name": "Boltzmann equation at a constant relaxation time, on r²SCAN's bands with spin–orbit coupling", "program": "Our DFT code and BoltzTraP2 26.3.1", "known_error": "In our only tests with gaps over 1 eV in r²SCAN, on three oxides and TiCoSb, whose gaps reach 2.2 eV, it fell short of all 14 measured coefficients, typically by a third."}, "notes": ["BoltzTraP2 interpolated the bands from 470 k-points that symmetry leaves distinct, and misses further points near the edges by about 2 meV.", "Each mass is that of one parabolic band with as many electrons and the same conductivity or Seebeck coefficient.", "The values without an axis are for grains of all orientations side by side.", "While one sign of carrier conducts, the coefficient depends on how the relaxation time changes with energy, and not on its length. The second set of values has scattering in proportion to the density of states, which in doped crystals missed measurements by more, nearly always falling short, and sometimes had the wrong sign.", "Doping only moves the Fermi level in the static crystal's bands, which is crude at 10²¹ per cm³. Phonon drag and polarons are left out, and whether the crystal can be so doped or so heated isn't calculated.", "The remaining notes are on the crystal's structure and ground state.", "The gap in r²SCAN is typically 20 to 30% too narrow, by our tests."], "caution": "Some of these results are doubtful; see the notes after them.", "structure": {"cell": {"a": 5.888, "b": 3.555, "c": 6.759}, "sites": [["Ca", "4c", 0.2392, 0.25, 0.1111], ["H", "4c", 0.3557, 0.25, 0.4278], ["H", "4c", 0.4737, 0.25, 0.8238]], "relaxed_in": "r²SCAN", "starting_structure": "a measured one from the Crystallography Open Database"}, "values": {"net_doping_per_cm3": [1e+18, 1e+19, 1e+20, 1e+21], "seebeck_coefficient_microvolt_per_K": {"300 K": [-580, -383, -195, -61], "600 K": [-672, -474, -280, -111], "900 K": [-727, -529, -332, -152]}, "seebeck_coefficient_with_scattering_by_density_of_states_microvolt_per_K": {"300 K": [-526, -330, -150, -33], "600 K": [-618, -420, -227, -65], "900 K": [-668, -470, -274, -95]}, "seebeck_coefficient_by_axis_microvolt_per_K": {"a": {"300 K": [-578, -381, -194, -57], "600 K": [-668, -470, -275, -103], "900 K": [-718, -520, -323, -140]}, "b": {"300 K": [-580, -383, -195, -62], "600 K": [-673, -475, -280, -111], "900 K": [-726, -528, -331, -150]}, "c": {"300 K": [-582, -384, -196, -62], "600 K": [-678, -480, -285, -121], "900 K": [-739, -541, -345, -168]}}, "conductivity_over_relaxation_time_1e18_per_ohm_m_s": {"300 K": [0.037, 0.37, 3.6, 33], "600 K": [0.035, 0.35, 3.4, 32], "900 K": [0.032, 0.32, 3.2, 29]}, "conductivity_over_relaxation_time_by_axis_1e18_per_ohm_m_s": {"a": {"300 K": [0.033, 0.33, 3.2, 29], "600 K": [0.03, 0.3, 3.0, 27], "900 K": [0.027, 0.27, 2.7, 24]}, "b": {"300 K": [0.052, 0.52, 5.1, 47], "600 K": [0.049, 0.49, 4.8, 45], "900 K": [0.045, 0.45, 4.5, 41]}, "c": {"300 K": [0.025, 0.25, 2.5, 24], "600 K": [0.025, 0.25, 2.4, 23], "900 K": [0.024, 0.24, 2.4, 23]}}, "fermi_level_above_the_conduction_band_bottom_eV": {"300 K": [-0.11, -0.05, 0.02, 0.17], "600 K": [-0.27, -0.16, -0.03, 0.16], "900 K": [-0.46, -0.29, -0.1, 0.13]}, "conductivity_mass_in_electron_masses": {"300 K": [0.77, 0.77, 0.78, 0.85], "600 K": [0.81, 0.81, 0.82, 0.89], "900 K": [0.88, 0.88, 0.89, 0.96]}, "seebeck_mass_in_electron_masses": {"300 K": [2.0, 2.0, 2.0, 2.1], "600 K": [2.0, 2.0, 2.0, 2.0], "900 K": [2.0, 2.0, 2.0, 2.1]}, "highest_power_factor_over_relaxation_time_1e10_W_per_m_K2_s": {"300 K": 15, "600 K": 40, "900 K": 68}, "doping_at_that_power_factor_per_cm3": {"300 K": 3e+20, "600 K": 6e+20, "900 K": 1e+21}, "seebeck_coefficient_at_that_power_factor_microvolt_per_K": {"300 K": -130, "600 K": -140, "900 K": -152}, "gap_of_these_bands_eV": 3.51}, "ground_state": {"method": "r²SCAN", "program": "our DFT code", "energy_above_hull_meV_per_atom": 0, "magnetic_order": "none"}, "notes_on_the_results": {"notes": ["The bands have a gap of 3.51 eV, against a gap of 3.51 eV without spin–orbit coupling.", "Within 0.3 eV of their bottom, the conduction bands have minima at a point near k = (0.43, 0.37, 0) (4 valleys). Here k is in the reciprocal axes of the conventional cell. Valleys with a barrier of under 15 meV between them count as one.", "The highest power factor is sought among the dopings of 10¹⁷ to 10²¹ per cm³ that give the coefficient the carriers' own sign, and leave the Fermi level within 0.5 eV of the gap. At 900 K it is still rising at one of those limits.", "The remaining notes are on the crystal's structure and ground state.", "Only estimates put some other structures of this formula higher, so one may still be lower. They rest partly on a stored DFT result in VASP's r²SCAN, shifted by a fit to the scale of our DFT code's r²SCAN, and partly on a structure that a learned potential relaxed, and DFT didn't."]}, "run_times": {"this_property": ["Our DFT code, r²SCAN+SOC single point with band energies, 4 runs (12 atoms, 60 k-points): from 5 s (bands at 10 k-points) to 13 s (bands at 248 k-points) on 16 vCPUs (AMD EPYC), summing to 37 s.", "BoltzTraP2, band interpolation and Boltzmann transport (12 atoms, 9 bands, 470 irreducible k-points): 22 s on 4 vCPUs (Intel Xeon).", "BoltzTraP2, band interpolation and search for valleys (12 atoms, 9 bands, 470 irreducible k-points): 19 s on 4 vCPUs (Intel Xeon).", "Together these used 13 vCPU-minutes."]}}